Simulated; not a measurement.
{"formula": "Cu2ZnGeTe3S", "space_group": "Cm", "property": "point defect", "of": {"defect": "V on Zn's site"}, "method": {"name": "HSE06 supercell at one k-point, with the atoms held where r²SCAN+rVV10 left them after a search in PBEsol, and corrected for its size", "program": "VASP 6.6.1, with our DFT code for the band gap and the permittivities, and pydefect 0.10.1 for the correction", "known_error": "Twelve levels of V to Ni in five semiconductors, none an oxide or halide, lay 0.2 eV too near the valence band on average and up to 0.75; those tests had no host whose gap r²SCAN closes."}, "notes": ["Charges from +3 to −1 were calculated, in a supercell of 48 atoms whose images lie 10.9 Å apart. There, at one mean-value k-point, away from Γ, VASP relaxed 27 defect structures with PBEsol, and then, with r²SCAN+rVV10, the best at each charge that the defect held. A relaxation stops, often at its first step in the second functional, once it is predicted to gain under 4 meV more in the first or 8 meV in the second, and that gain is counted. One that runs out of steps may have up to 50 meV left. The size correction (after Kumagai and Oba) uses a static permittivity of 10.8 to 11.8 by axis, from our DFT code's perturbation theory with r²SCAN. That functional gives this crystal next to no gap, so the permittivity is a rough one, from a coarse k-mesh that avoids the points of high symmetry, and with the response to a field in HSE06.", "Where V has a partly filled d or f shell, its levels are less sure, since its structures and spins come from semilocal functionals, and a hybrid too can misplace such a shell.", "Only the nearest neighbours are listed, so longer bonds may be left out.", "The remaining notes are on the crystal's structure and ground state.", "r²SCAN+rVV10 puts Cu's and Ag's filled d levels too high, so such a compound's gap is typically 0.6 to 1.1 eV too narrow, and can close."], "caution": "Some of these results are doubtful; see the notes after them.", "structure": {"cell": {"a": 8.185, "b": 8.263, "c": 7.051, "beta": 124.96}, "sites": [["Cu", "4b", 0, 0.2235, 0], ["Zn", "2a", 0.4655, 0, 0.4591], ["Ge", "2a", 0.0059, 0, 0.4673], ["Te", "2a", 0.613, 0, 0.2034], ["Te", "4b", 0.1221, 0.2503, 0.7407], ["S", "2a", 0.112, 0, 0.2246]], "relaxed_in": "r²SCAN+rVV10", "starting_structure": "a calculated one from the Open Quantum Materials Database"}, "values": {"host_band_gap_eV": 0.49, "stable_charges": [0], "transition_levels": []}, "ground_state": {"method": "r²SCAN+rVV10", "program": "our DFT code", "energy_above_hull_meV_per_atom": 61, "magnetic_order": "none"}, "notes_on_the_results": {"notes": ["VASP then ran HSE06 on three of the defect's structures and on the perfect cell, with the atoms held. Those are the states that were stable in r²SCAN or might become so, with any other spin that lay lowest in PBEsol but that neither of the two could hold, and the hybrid hasn't tested any other charge. The valence-band top is the perfect cell's highest level, moved by r²SCAN's step from its k-point to the true top, and the gap of 0.5 eV is HSE06's by our DFT code. Spin–orbit coupling is left out, and may narrow that gap by up to a few tenths of an eV.", "The defect is neutral at every Fermi level, with no level found in the gap. No positive state was found to be stable in the gap (though the crossing (+1/0) lies only 0.07 eV inside the valence band). No negative state was found to be stable in the gap.", "Counting from the valence-band top, the study from r²SCAN+rVV10's energies, in the same gap, has (+1/0) at 0.27 eV.", "At a charge of 0, with three unpaired electrons and 92% of the atoms' spin on one V, it has 1 S at 2.38 Å and 3 Te at 2.68 to 2.73 Å, where Zn had 1 S at 2.37 Å and 3 Te at 2.63 to 2.68 Å, and lies 0.3 Å off the site.", "In HSE06 some of the charge is in a band at a charge of +2, so that state is left out.", "In r²SCAN+rVV10 the crystal's bands meet or nearly do, so its step to the valence-band top is rough."]}, "run_times": {"this_property": ["Our DFT code, r²SCAN single point, 2 runs (8 atoms): 25 s (60 k-points) and 35 s (200 k-points) on 4 vCPUs (Intel Xeon).", "Our DFT code, r²SCAN single point with band energies, 4 runs (8 atoms): from 14 s (100 k-points, bands at 4 k-points) to 1.8 min (128 k-points, bands at 1,053 k-points) on 4 vCPUs (Intel Xeon), summing to 3.5 min.", "Our DFT code, HSE06 single point with band energies, 2 runs (8 atoms, 75 k-points): 76 s (bands at 5 k-points) and 1.9 min (bands at 3 k-points) on 16 vCPUs (AMD EPYC).", "Our DFT code, HSE06 single point (8 atoms, 75 k-points): 72 s on 16 vCPUs (AMD EPYC).", "Our DFT code, r²SCAN DFPT permittivity and Born charges with their ground state, stopped by an error (8 atoms, 45 k-points): 2.5 min on 16 vCPUs (AMD EPYC).", "Our DFT code, HSE06 DFPT permittivity and Born charges with their ground state (8 atoms, 45 k-points): 14 min on 16 vCPUs (AMD EPYC).", "Our DFT code, r²SCAN DFPT Γ-point phonons with their ground state (8 atoms, 45 k-points): 30 min on 4 vCPUs (AMD EPYC 9R45).", "pydefect, finite-size charge corrections, 30 runs: 2 to 3 s each on 4 vCPUs, summing to 62 s.", "Its runs, timed or not, include those on the perfect crystal, and the semilocal search for the defect's structures."]}}